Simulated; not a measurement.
{"formula": "NaIn(TeO3)2", "space_group": "Pbca", "property": "Bader charges", "method": {"name": "r²SCAN, with Bader's analysis of the density", "program": "our DFT code", "known_error": "In our tests on over 100 crystals, our DFT code's and VASP's mean charges of an element differed by 0.01 e in the median, and by about 0.3 e at most, in perchlorates, where our DFT code's match a calculation with all the electrons."}, "notes": ["Sites are numbered by element in the order of the structure's list, and are given only where an element's atoms differ by 0.05 e or more.", "A Bader charge is not an oxidation state: in a salt it's usually smaller, and in an alloy it also counts how the atoms share the space.", "Our own script averages the atoms' charges, and gives any maximum of the density on a bond between two like atoms of a non-metal or metalloid to those atoms.", "The values leave out spin–orbit coupling.", "The remaining notes are on the crystal's structure and ground state.", "The gap in r²SCAN is typically 20 to 30% too narrow, by our tests."], "structure": {"cell": {"a": 8.314, "b": 13.644, "c": 10.667}, "sites": [["Na", "8c", 0.1072, 0.1423, 0.2675], ["In", "8c", 0.2055, 0.0136, 0.0031], ["Te", "8c", 0.0305, 0.0813, 0.7183], ["Te", "8c", 0.1529, 0.745, 0.0176], ["O", "8c", 0.001, 0.5134, 0.6269], ["O", "8c", 0.0989, 0.7329, 0.6837], ["O", "8c", 0.1047, 0.5325, 0.1338], ["O", "8c", 0.1594, 0.1683, 0.0463], ["O", "8c", 0.1839, 0.5555, 0.8304], ["O", "8c", 0.236, 0.1385, 0.4757]], "relaxed_in": "r²SCAN", "starting_structure": "a measured one from the Crystallography Open Database"}, "values": {"mean_charges_e": {"Na": 0.9, "In": 2.03, "Te": 2.34, "O": -1.27}, "charges_of_unlike_sites_e": {"Te1": 2.39, "Te2": 2.3}, "mean_basin_volumes_Å3": {"Na": 9.4, "In": 11.6, "Te": 18.3, "O": 15.6}}, "ground_state": {"method": "r²SCAN", "program": "our DFT code", "energy_above_hull_meV_per_atom": 0, "magnetic_order": "none"}, "run_times": {"this_property": ["Our DFT code, r²SCAN single point with Bader charges (80 atoms, 36 k-points): 84 s on 16 vCPUs (Intel Xeon)."]}}